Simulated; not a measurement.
{"formula": "Y4ZnGa3", "space_group": "P4/mmm", "property": "plasma frequency and Fermi velocity", "method": {"name": "r²SCAN", "program": "The DFT code and BoltzTraP2 26.3.1", "known_error": "In our tests on 28 metals, its plasma frequencies missed the measured ones by 13% in the median and were mostly too high, most of all in the magnets Fe and FeSn, at 1.7 and 2.6 times the measured."}, "notes": ["BoltzTraP2 interpolated the bands from 1810 irreducible k-points. The sums over the Fermi surface are at 300 K, without spin–orbit coupling. The plasma frequency is Drude's, unscreened. All electrons are taken to have one mean free path λ, which isn't calculated. Correlations that make electrons heavier are left out."], "caution": "The crystal's structure or ground state is in some doubt; see the notes after the results.", "values": {"plasma_frequency_eV": 3.47, "rms_fermi_velocity_1e5_m_per_s": 4.72, "resistivity_times_mean_free_path_1e-16_ohm_m2": 21.6, "lowest_plasma_frequency_eV": 3.4, "highest_plasma_frequency_eV": 3.6, "resistivity_times_mean_free_path_along_best_axis_1e-16_ohm_m2": 20.6, "resistivity_times_mean_free_path_along_worst_axis_1e-16_ohm_m2": 23.9}, "structure": {"cell": {"a": 5.038, "c": 7.119}, "sites": [["Y", "4i", 0, 0.5, 0.2491], ["Zn", "1a", 0, 0, 0], ["Ga", "1b", 0, 0, 0.5], ["Ga", "1c", 0.5, 0.5, 0], ["Ga", "1d", 0.5, 0.5, 0.5]], "relaxed_in": "r²SCAN", "starting_structure": "a calculated one from the Alexandria database"}, "ground_state": {"method": "r²SCAN", "program": "dft", "energy_above_hull_meV_per_atom": 68, "magnetic_order": "none"}, "notes_on_the_results": {"notes": ["The plasma frequency is 3.40 eV in the ab plane and 3.60 along c, with a root mean square of 3.47. On their own k-mesh, these sums have 0.47 states per eV and atom at the Fermi level.", "The resistivity times λ is 20.6 × 10⁻¹⁶ Ω m² in the ab plane and 23.9 along c, with a harmonic mean of 21.6.", "The remaining notes are on the crystal's structure and ground state.", "Another structure of this formula, one from the Materials Project in space group Imm2, lies 54 meV per atom below the crystal."]}, "run_times": {"this_property": ["r²SCAN single point with band energies, 2 runs (8 atoms, 256 k-points): 16 s (bands at 50 k-points) and 32 s (bands at 120 k-points) on 4 vCPUs (Intel Xeon).", "r²SCAN single point with band energies, 7 runs (8 atoms, 256 k-points): from 7 s (bands at 320 k-points) to 23 s (bands at 1,810 k-points) on 16 vCPUs, summing to 90 s.", "BoltzTraP2, band interpolation and Boltzmann transport, 5 runs (8 atoms): from 3 s (6 bands, 50 irreducible k-points) to 19 s (8 bands, 1,810 irreducible k-points) on 4 vCPUs (AMD EPYC), summing to 37 s.", "Together these used 30 vCPU-minutes."]}}